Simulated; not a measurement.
{"formula": "Sr2ScWO6", "space_group": "P-1", "property": "refractive index and optical absorption", "method": {"name": "r²SCAN+U by independent particles, moved to HSE06's gap, without excitons, local fields, phonons or spin–orbit coupling", "program": "our DFT code", "known_error": "We have no test on magnets, and in our tests on 54 other crystals with direct gaps over 1.2 eV, it missed the refractive index measured below the gap by 3% on average."}, "notes": ["In a magnet one shift for all transitions is crude, and those within an ion's own shell, which colour many such crystals, are missing. If p, d or f levels of W form a band edge, spin–orbit coupling mixes them, which can brighten a weak or forbidden transition, though not one that parity forbids, and can shrink the spread between polarisations.", "Spin–orbit coupling, which is left out, may change the gap and this spectrum.", "The onsets share the error of HSE06's gap. In our one test on a magnet of a 4d or 5d metal HSE06's gap was about 2 eV wider than the measured one, and in 44 magnetic insulators of 3d metals it missed by 0.7 eV on average.", "The remaining notes are on the crystal's structure and ground state.", "The crystal's structure is within 0.1 Å of space group C2/m.", "The gap in r²SCAN+U may be too narrow, but a U on Mo or W can also open a gap in a crystal that is really a metal.", "The magnetic orders were compared without spin–orbit coupling, which is strong on W, and can change which is lowest.", "r²SCAN+U can choose the wrong magnetic order, or give one to a crystal that really has none.", "A U can give moments to a compound with one d electron that really has none, as it does the metal SrVO₃, and VO₂, whose ions really pair.", "With a U, an order of the d orbitals can distort a crystal far more than it really does."], "caution": "Some of these results are doubtful; see the notes after them.", "structure": {"cell": {"a": 5.655, "b": 5.661, "c": 5.661, "alpha": 119.35, "beta": 91.4, "gamma": 118.99}, "sites": [["Sr", "2i", 0.2424, 0.492, 0.7506], ["Sc", "1a", 0, 0, 0], ["W", "1f", 0.5, 0, 0.5], ["O", "2i", 0.2179, 0.9992, 0.7091], ["O", "2i", 0.2213, 0.5088, 0.22], ["O", "2i", 0.3267, 0.0613, 0.2598]], "relaxed_in": "r²SCAN+U (U = 3 eV on W)", "starting_structure": "a calculated one from the Open Quantum Materials Database"}, "values": {"refractive_index_at_long_wavelengths": 2.19, "electronic_permittivity": 4.79, "refractive_index_at_589_nm": 2.32, "refractive_index_at_589_nm_by_polarisation": {"at 39° from a": 2.23, "at 39° from b": 2.35, "at 37° from c": 2.37}, "birefringence_at_long_wavelengths": 0.038, "birefringence_at_589_nm": 0.14, "abbe_number": null, "onset_of_direct_absorption_at_1_per_μm_eV": 2.47, "onset_above_band_gap_eV": 1.5, "onset_of_direct_absorption_at_10_per_μm_eV": 2.69, "direct_absorption_at_589_nm_per_μm": 0.33, "efficiency_of_an_ideal_solar_cell_0.5_μm_thick_by_direct_absorption_percent": 9.0}, "ground_state": {"method": "r²SCAN+U", "program": "our DFT code", "energy_above_hull_meV_per_atom": 0, "magnetic_order": "antiferromagnetic"}, "repeats": [{"of": "an absorption spectrum", "report": ["Where the record gives no value, any figure that this repeat has for it isn't a value either.", "Optical spectrum by independent particles, in VASP with r²SCAN+U, on the structure that r²SCAN+U relaxed in our DFT code, without excitons, local fields, phonons or spin–orbit coupling. It takes from our DFT code what the highest bands add to ε₁. VASP's own direct gap at our DFT code's k-point is 0.99 eV, against 1.08 in our DFT code. VASP's spectrum is moved to the first run's gaps in HSE06, which weren't repeated here.", "It gives: Kane energy of the transition across the least direct gap, 0.00 eV; photon energy at which absorption reaches 1 per μm, 2.37 eV; height of the onset of absorption above the band gap, 1.39 eV; absorption coefficient at 589 nm, 0.41 per μm; refractive index at 589 nm, 2.32; birefringence at 589 nm, 0.187; electronic permittivity by independent particles, 4.77; long-wave birefringence by independent particles, 0.053; limiting solar efficiency of a film 500 nm thick, 9.8%."]}], "notes_on_the_results": {"notes": ["Every transition is moved down by 0.03 eV, which makes the least direct gap 1.05 eV, as in HSE06. The band gap in HSE06 is 0.97 eV, and without phonons nothing is absorbed between the two.", "The transition across r²SCAN+U's least direct gap is forbidden or nearly so: its Kane energy 2|p|²/m is under 0.01 eV. The first transition at that point whose mean Kane energy is 1 eV or more lies 2.78 eV higher.", "Direct absorption that is under 1 per μm, but can still matter in a thick piece, begins at the least direct gap of 1.05 eV.", "Some polarisation reaches 1 per μm at 2.28 eV, but from 3.04 to 3.58 eV none does, and only at 3.66 eV do they all. The first polarisation lies at 51° from a and the last at 44° from a, 79° apart. In between, the strongest absorption falls back to 0.00 per μm, at 3.21 eV.", "Up to 8 eV, the mean ε₂, smoothed by 0.1 eV, has peaks of 2.6 at 2.8 eV, 3.9 at 5.7 eV and 5.0 at 6.6 eV.", "Light of 589 nm lies above the direct gap, so the index there is the real part of a complex one, which we haven't tested and which can change fast with the wavelength. The mean index rises by 0.2538 from 656 to 486 nm, for an Abbe number of 5.2, which doesn't count, since the crystal absorbs at or near those wavelengths.", "Sunlight (AM1.5G) offers 49.6 mA/cm² above the band gap of 0.97 eV, of which a film 500 nm thick on a mirror, with no reflection at its front, absorbs 14.9 by direct transitions. With only the radiative loss of a perfect absorber with that gap, a film's efficiency would be 9.0%.", "A weaker band lies below the main absorption, and the onset at 1 per μm may be either's.", "HSE06 can hold up moments and open a false gap in a compound of a 4d or 5d metal that is really a metal, as many ruthenates and molybdates are.", "The remaining notes are on the crystal's structure and ground state.", "The crystal's relaxation began in space group Fm-3m with 10 atoms in the primitive cell, and didn't keep that symmetry.", "The lowest calculated mixture of competing phases rests on the fitted energy of W, with which that metal's compounds are usually off by 0.1 eV for each of its atoms, and seldom by over 0.3. Alloys and other metal-rich compounds of W are left out in r²SCAN+U, and one of them might lower the mixture."]}, "run_times": {"this_property": ["Our DFT code, HSE06 single point with band energies, 2 runs (20 atoms, 36 k-points, bands at 8 k-points, spin-polarised): 1.7 to 2.4 min each on 16 vCPUs (Intel Xeon).", "Our DFT code, PBEsol+U single point, 2 runs (20 atoms, 12 k-points, spin-polarised): 7 to 10 s each on 4 vCPUs (Intel Xeon).", "Our DFT code, PBEsol+U search for the lowest filling of the orbitals (20 atoms, 12 k-points, spin-polarised, light settings): 40 s on 4 vCPUs (Intel Xeon).", "Our DFT code, r²SCAN+U single point with independent-particle optics (20 atoms, 150 k-points, 75-point k-mesh for the optics, 179 bands, k·p interpolation between the k-points, spin-polarised): 2.6 min on 16 vCPUs (Intel Xeon).", "Our DFT code, r²SCAN+U single point with independent-particle optics (20 atoms, 150 k-points, 1 k-point for the optics, 66 empty bands, spin-polarised): 2.0 min on 16 vCPUs (Intel Xeon).", "Together these used 2.4 vCPU-hours."]}}